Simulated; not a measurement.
{"material": "amorphous SiO₂/largely crystalline HfO₂ with an oxide layer of Zr, at 10.9×10¹⁴ cations/cm²", "family": "thinner and thicker dipole layers between amorphous silica and largely crystalline hafnia", "design": {"dopant": "Zr", "codopant": null, "share": 50, "cations": 12}, "added_cations_1e14_per_cm2": {"Zr": 10.88}, "method": "Learned potentials made this structure. NEP89 quenched the two films, and PET-MAD relaxed them, and then, with every mass set to 25 u, melted the middle of the stack at 5000 K, held it at 3200 K for 4.5 ps, cooled it to 1400 K in 9 ps and then to 100 K, and relaxed it. r²SCAN at 500 eV (PAW, Γ point, dipole correction) then relaxed it for up to 12 steps, towards 0.12 eV/Å. Atoms tagged 0 stayed where the potentials put them, and those tagged 2 moved as one body. The undoped stacks' and crystalline oxides' values were calculated beforehand in the DFT code, with the same PAW files. A threshold shift is the vacuum step of a blank, which is the same stack with a layer of HfO₂, less this stack's. The blank's layer has as many cations as this one. What HSE06 adds to the blank is taken from a blank with eight. No cell was tested for whether bonds still join the silica to the hafnia.", "check_against_measurements": "At this dose the method failed its check. With La, Al and Y, mean shifts from the blank were 0.37 V off, where predicting no shift gives 0.29, though the three came out in the measured order. From the stack with no layer, which wasn't the check's zero, they were 0.20 V off. The measured values were interpolated or scaled from other doses, and the other elements and quantities are unchecked at this one. No measured shift was compared for Zr.", "limits": "There is no silicon channel, gate metal or fixed charge, and the layer was put at the interface by hand. The potentials have no explicit long-range electrostatics. PET-MAD's energies favour large dipoles more than r²SCAN's do, so it probably exaggerates differences between layers. The slab's free faces can set its gap. The melt's height is fixed by an assumed volume for each oxide, which the added thickness mostly repeats.", "note": "This is one small glass. Its step scatters from glass to glass by 0.6 to 1.2 V, depending on the layer, so only the mean of many is a prediction. A state's shares are as the DFT code divides it among the atoms, and another division would give other shares.", "zero_of_the_shifts": "The blank only adds HfO₂ to HfO₂, which should shift nothing, yet its vacuum step lies 0.41 ± 0.05 V from that of the stack with no layer, for an unknown cause. So the zero of these shifts is unsure by about that much, and those from the blank were mostly more negative than the measured ones. This layer's mean shift is negative from the blank and positive from the stack with no layer, so the calculation doesn't show which way it moves a threshold.", "threshold_shift_of_all_cells_V": {"mean": -0.118, "standard_error": 0.066, "cells": 128, "mean_from_the_stack_with_no_layer": 0.292}, "r2SCAN": {"vacuum_step_hafnia_less_silica_eV": -2.057, "slab_gap_eV": 4.075, "highest_filled_state_shares": {"O": 0.95, "Si": 0.01, "Hf": 0.01, "Zr": 0.04}, "lowest_empty_state_shares": {"O": 0.39, "Si": 0.0, "Hf": 0.61, "Zr": 0.0}, "threshold_shift_V": 0.972, "largest_force_left_eV_per_angstrom": 0.114, "dopants": {"Zr": {"effective_coordination_number": 5.25, "oxygen_bond_angstrom": 2.085, "share_of_its_oxygens_on_Si": 0.29, "share_of_its_oxygens_on_Hf": 0.58}}, "Si_O_Si_bridges": 42, "oxygens_on_one_Si": 12, "O_O_bonds": 0}, "structure_from_the_learned_potentials": {"cell_angstrom": [10.5, 10.5, 30.0], "elements": "O O O Si O O Si O O Si Si Si O O Si Si O Si O Si O Si Si Si O O Si O Si O O O Si Si O O Si O O Si O O Si O O O O O O O O O O Si O Si Si O O Si O O O O O O O O Si O O O O O O O Hf Hf Hf Hf Hf Hf O Hf O Hf O O O O Hf O Hf O O O Hf O O Hf O O O O O O Hf Hf O O O O Hf Hf O O O O O O O O O O Hf O O O O O Hf Hf Hf Hf O Hf O Hf O O O O O Hf O O O O O O Zr O Zr O Zr O O O Zr Zr Zr O O Zr Zr O O O O O O Zr Zr O O O O O Zr Zr", "tags": "100100001000001110111101111100100010100001000010111100110001100001110101211222212111111212221122221122111111212121212111212221212211222212121221111111111111111111111111111111111111", "positions_angstrom": [[0.256, 9.914, 13.418], [1.394, 6.51, 7.258], [8.62, 4.161, 5.0], [0.543, 6.221, 10.779], [8.257, 10.079, 8.54], [5.277, 7.773, 5.472], [3.845, 8.242, 6.04], [9.301, 0.424, 6.438], [5.283, 8.475, 9.886], [4.896, 7.31, 8.75], [1.675, 0.043, 8.626], [8.517, 4.153, 8.128], [9.757, 8.275, 7.172], [2.667, 0.768, 7.589], [8.312, 10.055, 10.184], [6.907, 2.18, 10.988], [1.815, 7.0, 14.115], [6.628, 7.547, 6.326], [4.274, 6.132, 9.667], [3.341, 1.088, 10.905], [4.031, 2.019, 9.749], [8.692, 7.507, 11.729], [4.367, 3.67, 6.043], [4.798, 8.916, 11.393], [9.558, 0.051, 11.134], [10.256, 4.821, 11.003], [8.64, 4.687, 10.966], [10.356, 7.3, 11.829], [2.022, 5.938, 5.875], [6.277, 7.185, 7.893], [8.158, 8.45, 10.529], [3.202, 4.806, 5.908], [3.911, 0.792, 6.578], [8.727, 9.536, 7.089], [6.409, 2.715, 9.51], [3.847, 7.892, 7.644], [9.726, 0.472, 12.73], [3.892, 2.138, 5.62], [4.679, 3.568, 7.632], [0.535, 7.675, 7.978], [0.061, 2.708, 6.169], [8.177, 3.195, 11.343], [7.195, 4.681, 5.67], [7.486, 8.92, 6.258], [1.434, 8.998, 8.222], [0.747, 5.16, 5.158], [8.219, 0.474, 13.53], [3.81, 9.864, 5.797], [0.169, 6.959, 9.385], [7.171, 0.591, 10.677], [5.738, 8.516, 12.718], [2.732, 1.878, 12.163], [7.202, 4.192, 7.208], [10.064, 4.243, 5.82], [8.038, 6.008, 11.743], [3.598, 6.334, 11.164], [5.148, 2.332, 8.561], [7.341, 6.294, 5.609], [0.371, 0.977, 8.424], [4.434, 0.737, 15.481], [2.201, 0.185, 10.132], [2.702, 7.331, 5.286], [9.688, 4.899, 7.271], [8.979, 2.593, 8.245], [5.714, 4.137, 5.192], [0.567, 1.478, 15.742], [4.466, 5.684, 12.35], [8.193, 4.964, 9.446], [9.943, 1.676, 7.293], [3.509, 7.917, 11.621], [5.21, 1.019, 7.574], [4.412, 10.465, 11.443], [9.972, 0.863, 25.0], [4.59, 9.424, 19.172], [5.709, 0.225, 14.573], [1.223, 3.256, 22.984], [2.976, 4.674, 23.465], [1.223, 2.011, 24.572], [8.229, 7.256, 24.575], [10.04, 5.693, 18.578], [6.475, 4.675, 23.464], [1.184, 3.149, 20.897], [7.313, 3.969, 14.653], [7.979, 8.37, 20.888], [4.229, 5.521, 15.383], [4.955, 8.563, 17.303], [6.554, 4.127, 21.183], [8.234, 8.505, 22.992], [8.605, 6.89, 19.646], [1.225, 5.784, 23.185], [9.976, 9.92, 23.478], [1.227, 8.506, 22.992], [1.204, 3.224, 16.984], [9.955, 9.415, 21.128], [9.979, 8.552, 24.954], [2.974, 8.554, 24.948], [8.224, 2.009, 24.57], [2.973, 3.306, 24.94], [4.968, 2.107, 19.328], [4.744, 8.44, 20.92], [9.974, 3.305, 24.945], [4.724, 0.536, 23.181], [10.118, 1.827, 20.95], [8.964, 8.74, 15.496], [6.404, 7.299, 18.066], [2.824, 2.002, 20.659], [6.72, 5.706, 19.263], [4.578, 3.44, 20.724], [4.726, 5.788, 23.177], [7.966, 9.548, 19.286], [6.472, 3.305, 24.936], [1.503, 10.018, 19.219], [2.973, 9.922, 23.474], [8.266, 8.484, 17.464], [2.979, 6.111, 24.993], [7.999, 1.782, 19.483], [8.227, 0.532, 23.186], [2.837, 4.516, 21.232], [1.963, 3.526, 15.165], [2.293, 1.547, 17.733], [2.974, 0.866, 24.996], [6.583, 4.404, 17.465], [1.222, 0.534, 23.187], [4.722, 3.262, 22.981], [6.474, 9.923, 23.473], [9.997, 4.417, 21.395], [6.476, 6.112, 24.992], [6.432, 9.617, 21.434], [8.23, 3.256, 22.984], [8.227, 5.785, 23.181], [9.563, 0.393, 19.501], [8.446, 3.195, 20.896], [4.723, 2.011, 24.566], [4.728, 7.258, 24.571], [9.975, 6.11, 24.997], [9.976, 4.671, 23.469], [3.136, 4.091, 17.694], [1.226, 7.257, 24.576], [6.302, 7.084, 20.808], [6.477, 8.554, 24.945], [3.118, 7.272, 20.584], [4.726, 8.51, 22.989], [6.472, 0.865, 24.994], [1.45, 8.609, 20.681], [8.909, 6.585, 17.134], [10.19, 1.794, 18.115], [4.183, 8.113, 15.43], [8.545, 8.311, 13.093], [2.073, 5.855, 11.009], [0.852, 6.92, 19.626], [1.024, 0.007, 16.936], [4.961, 2.34, 15.543], [8.335, 2.757, 17.599], [1.254, 5.807, 17.279], [4.932, 6.864, 13.93], [3.52, 7.131, 17.826], [10.397, 1.91, 12.979], [1.26, 8.654, 16.04], [3.502, 0.743, 19.151], [0.06, 8.052, 14.178], [4.755, 4.065, 16.6], [7.713, 1.682, 16.157], [6.707, 9.211, 16.443], [8.255, 5.575, 15.391], [7.248, 9.205, 14.405], [0.984, 4.162, 19.142], [4.344, 0.056, 16.97], [6.114, 2.254, 12.382], [8.445, 4.402, 19.233], [9.862, 9.729, 17.791], [4.75, 5.084, 19.504], [2.675, 5.777, 19.118], [1.682, 1.968, 13.923], [2.978, 0.64, 14.832], [6.772, 6.945, 14.724], [9.698, 6.157, 14.369], [9.694, 4.112, 16.859], [3.068, 9.735, 21.364], [2.403, 6.913, 15.965], [6.885, 2.061, 14.272]]}, "structure_after_r2SCAN": {"cell_angstrom": [10.5, 10.5, 30.0], "elements": "O O O Si O O Si O O Si Si Si O O Si Si O Si O Si O Si Si Si O O Si O Si O O O Si Si O O Si O O Si O O Si O O O O O O O O O O Si O Si Si O O Si O O O O O O O O Si O O O O O O O Hf Hf Hf Hf Hf Hf O Hf O Hf O O O O Hf O Hf O O O Hf O O Hf O O O O O O Hf Hf O O O O Hf Hf O O O O O O O O O O Hf O O O O O Hf Hf Hf Hf O Hf O Hf O O O O O Hf O O O O O O Zr O Zr O Zr O O O Zr Zr Zr O O Zr Zr O O O O O O Zr Zr O O O O O Zr Zr", "tags": "100100001000001110111101111100100010100001000010111100110001100001110101211222212111111212221122221122111111212121212111212221212211222212121221111111111111111111111111111111111111", "positions_angstrom": [[0.17, 9.907, 13.368], [1.394, 6.51, 7.258], [8.62, 4.161, 5.0], [0.505, 6.175, 10.728], [8.257, 10.079, 8.54], [5.277, 7.773, 5.472], [3.845, 8.242, 6.04], [9.301, 0.424, 6.438], [5.243, 8.481, 9.869], [4.896, 7.31, 8.75], [1.675, 0.043, 8.626], [8.517, 4.153, 8.128], [9.757, 8.275, 7.172], [2.667, 0.768, 7.589], [8.247, 9.993, 10.152], [6.878, 2.142, 10.918], [1.688, 6.866, 13.894], [6.628, 7.547, 6.326], [4.279, 6.105, 9.626], [3.352, 1.055, 10.884], [4.065, 1.985, 9.754], [8.626, 7.45, 11.632], [4.367, 3.67, 6.043], [4.764, 8.867, 11.378], [9.513, -0.045, 11.068], [10.225, 4.777, 10.98], [8.61, 4.632, 10.954], [10.294, 7.268, 11.746], [2.022, 5.938, 5.875], [6.277, 7.185, 7.893], [8.073, 8.377, 10.434], [3.202, 4.806, 5.908], [3.911, 0.792, 6.578], [8.727, 9.536, 7.089], [6.437, 2.708, 9.452], [3.847, 7.892, 7.644], [9.635, 0.432, 12.643], [3.892, 2.138, 5.62], [4.679, 3.568, 7.632], [0.535, 7.675, 7.978], [0.061, 2.708, 6.169], [8.141, 3.141, 11.331], [7.195, 4.681, 5.67], [7.486, 8.92, 6.258], [1.434, 8.998, 8.222], [0.747, 5.16, 5.158], [8.118, 0.438, 13.397], [3.81, 9.864, 5.797], [0.13, 6.923, 9.348], [7.119, 0.545, 10.645], [5.762, 8.434, 12.63], [2.722, 1.897, 12.09], [7.202, 4.192, 7.208], [10.064, 4.243, 5.82], [7.986, 5.951, 11.715], [3.573, 6.243, 11.104], [5.148, 2.332, 8.561], [7.341, 6.294, 5.609], [0.371, 0.977, 8.424], [4.268, 0.632, 15.252], [2.203, 0.162, 10.128], [2.702, 7.331, 5.286], [9.688, 4.899, 7.271], [8.979, 2.593, 8.245], [5.714, 4.137, 5.192], [0.413, 1.452, 15.516], [4.425, 5.514, 12.25], [8.173, 4.95, 9.444], [9.943, 1.676, 7.293], [3.529, 7.808, 11.642], [5.21, 1.019, 7.574], [4.359, 10.405, 11.475], [9.866, 0.736, 24.703], [4.489, 9.317, 18.9], [5.541, 0.13, 14.349], [1.116, 3.129, 22.687], [2.869, 4.546, 23.168], [1.116, 1.884, 24.275], [8.122, 7.128, 24.278], [9.931, 5.595, 18.355], [6.368, 4.548, 23.167], [1.084, 3.018, 20.608], [7.15, 3.882, 14.467], [7.868, 8.254, 20.614], [4.135, 5.416, 15.221], [4.842, 8.444, 17.054], [6.442, 3.996, 20.901], [8.127, 8.378, 22.695], [8.501, 6.753, 19.438], [1.118, 5.657, 22.888], [9.869, 9.793, 23.181], [1.12, 8.378, 22.694], [1.065, 3.152, 16.768], [9.853, 9.309, 20.851], [9.872, 8.425, 24.657], [2.868, 8.427, 24.651], [8.117, 1.882, 24.273], [2.866, 3.179, 24.643], [4.852, 2.032, 18.979], [4.635, 8.324, 20.635], [9.867, 3.178, 24.648], [4.617, 0.408, 22.884], [10.02, 1.709, 20.67], [8.866, 8.69, 15.317], [6.296, 7.19, 17.806], [2.738, 1.898, 20.359], [6.623, 5.6, 18.988], [4.469, 3.329, 20.406], [4.619, 5.661, 22.88], [7.867, 9.433, 19.024], [6.365, 3.178, 24.639], [1.42, 9.902, 18.925], [2.866, 9.795, 23.177], [8.164, 8.398, 17.211], [2.872, 5.984, 24.696], [7.873, 1.659, 19.22], [8.12, 0.405, 22.888], [2.723, 4.405, 20.93], [1.88, 3.492, 14.984], [2.163, 1.456, 17.466], [2.867, 0.738, 24.699], [6.48, 4.295, 17.219], [1.115, 0.406, 22.89], [4.615, 3.135, 22.684], [6.367, 9.796, 23.176], [9.895, 4.299, 21.106], [6.369, 5.985, 24.695], [6.319, 9.515, 21.144], [8.123, 3.129, 22.686], [8.12, 5.658, 22.884], [9.451, 0.286, 19.226], [8.34, 3.075, 20.612], [4.616, 1.884, 24.269], [4.62, 7.131, 24.274], [9.868, 5.983, 24.7], [9.869, 4.544, 23.172], [3.007, 3.981, 17.507], [1.119, 7.13, 24.279], [6.184, 6.978, 20.533], [6.37, 8.427, 24.648], [3.011, 7.169, 20.316], [4.618, 8.383, 22.692], [6.365, 0.738, 24.697], [1.348, 8.508, 20.389], [8.793, 6.489, 16.932], [10.061, 1.714, 17.866], [4.077, 7.997, 15.181], [8.486, 8.285, 12.968], [2.038, 5.817, 10.927], [0.739, 6.819, 19.376], [0.914, -0.072, 16.634], [4.792, 2.23, 15.338], [8.204, 2.65, 17.357], [1.132, 5.692, 17.039], [4.918, 6.723, 13.788], [3.41, 7.019, 17.587], [10.295, 1.888, 12.798], [1.17, 8.526, 15.825], [3.397, 0.633, 18.839], [-0.023, 7.981, 14.011], [4.631, 3.942, 16.425], [7.546, 1.54, 15.966], [6.584, 9.155, 16.241], [8.194, 5.432, 15.209], [7.146, 9.168, 14.234], [0.843, 4.043, 18.878], [4.186, -0.073, 16.728], [5.979, 2.231, 12.236], [8.34, 4.278, 18.965], [9.772, 9.647, 17.531], [4.656, 4.983, 19.219], [2.557, 5.673, 18.865], [1.571, 1.948, 13.747], [2.786, 0.53, 14.66], [6.723, 6.84, 14.607], [9.603, 6.092, 14.195], [9.552, 4.017, 16.587], [2.964, 9.627, 21.081], [2.305, 6.777, 15.719], [6.717, 1.992, 14.11]]}, "run_times": ["melt and quench of 2 cells with the learned potential PET-MAD, 64 runs (180 atoms): 3,702 to 5,894 s each on 4 vCPUs (AMD EPYC, Intel Xeon).", "r²SCAN relaxation, 128 runs (180 atoms): 91 to 1,520 s each on 16 vCPUs (AMD EPYC, Intel Xeon).", "HSE06 single point, 4 runs (180 atoms): 464 to 622 s each on 16 vCPUs (AMD EPYC)."]}